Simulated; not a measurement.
{"formula": "CsNaZn2P2", "space_group": "P-3m1", "property": "band gap", "method": {"name": "HSE06, without phonons or spin–orbit coupling, but for the values that name the coupling", "program": "dft", "known_error": "In our tests on 150 semiconductors to which it gave 1 to 4 eV, HSE06 missed the measured gap by 0.3 eV on average, and was up to about 1 eV too narrow in ionic ones."}, "values": {"band_gap_eV": 1.33, "gap_type": "indirect", "valence_top_at": "Γ", "conduction_bottom_at": "M", "least_direct_gap_eV": 1.57, "least_direct_gap_at": "Γ", "band_gap_with_spin_orbit_eV": 1.32}, "structure": {"cell": {"a": 4.053, "c": 10.091}, "sites": [["Cs", "1a", 0, 0, 0], ["Na", "1b", 0, 0, 0.5], ["Zn", "2d", "1/3", "2/3", 0.2945], ["P", "2d", "1/3", "2/3", 0.7117]], "relaxed_in": "r²SCAN", "starting_structure": "a calculated one from the Open Quantum Materials Database"}, "ground_state": {"method": "r²SCAN", "program": "dft", "energy_above_hull_meV_per_atom": 0, "band_gap_eV": 0.91, "magnetic_order": "none"}, "notes_on_the_results": {"notes": ["The gap with spin–orbit coupling is HSE06's, less the 0.01 eV that the coupling takes from the gap in r²SCAN on this structure."]}, "run_times": {"this_property": ["HSE06 single point with band energies (6 atoms, 144 k-points, bands at 2 k-points): 15 s on 16 vCPUs (Intel Xeon).", "r²SCAN+SOC single point with band energies (6 atoms, 144 k-points, with a search for the band edges over many further k-points): 7 s on 16 vCPUs (Intel Xeon).", "Together these used 5.9 vCPU-minutes.", "Of these, the runs added for a study of the band edges with spin–orbit coupling (methods run: r²SCAN+SOC) used 1.9 vCPU-minutes.", "A calculation may also rest on runs that weren't added for it."]}}